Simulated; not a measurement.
{"fragment": "CH2", "formula": "CH2", "face": "Mo(110)", "about": "Part of a network of reactions for the thermal atomic layer deposition of Mo on itself. The slab was cut from the crystal at rev-vdW-DF2's lattice (a = 3.149 Å), and is 6.7 Å thick, with its lowest 50% of atoms held. In rev-vdW-DF2's tests of this slab with Cl, CO and an adatom, a finer k-mesh than the energies' moved an energy of adsorption by up to 0.03 eV (1.5%), a wider cell (where the site was the same) by 0.02 eV (0.8%), and more held layers by 0.02 eV (0.9%), where the percentages are of those energies' mean size. ", "method": "Plane-wave PAW DFT. rev-vdW-DF2 made the structures and vibrations, from starts that learned potentials proposed, and r²SCAN+rVV10, optB88-vdW and RPBE are single points on those structures. optB88-vdW is close kin to rev-vdW-DF2, so their agreement shows little, and RPBE has no dispersion, so it binds large fragments too weakly. A star marks what is adsorbed. Each fragment is alone in its cell on a clean face, where a film that grows is crowded and rough. Energies are electronic, with no zero-point energy unless they say so. The slab is Mo64, with its lowest 32 atoms held, in a cell of 1.12 nm² by 22.5 Å, with a dipole correction. Its k-mesh is 2×2 shifted for structures and 3×3 for energies, which are extrapolated from a Gaussian smearing of 0.2 eV. Each energy had a search for lower electronic states. rev-vdW-DF2's also tested for a magnet, and the other methods have spin only where it found one. Free molecules and solids were relaxed in rev-vdW-DF2 too, in cells and meshes of their own, and each method has one cutoff for them and the slab. Atoms count as bonded within 1.22 times the sum of their covalent radii plus 0.1 Å, and hollows of different stacking aren't told apart. Wavenumbers are with the slab held still, so by the reduced mass the stretch of a bond to one of its atoms is too low, by up to about half where that atom is much the lighter.", "search": "The learned potential PET-MAD relaxed 32 starts, which were made by docking it at random sites. It then tried 16 changes to the lowest. Another learned potential relaxed 48 more starts. DFT relaxed 3 of the proposed structures.", "known_errors": ["Against 9 binding energies of H, O and small molecules on Ru, Rh and Ir, derived from measurements, the mean absolute error was 0.33 eV (29% of the mean size) in rev-vdW-DF2, 0.49 (43%) in r²SCAN+rVV10, 0.33 (29%) in optB88-vdW and 0.29 (25%) in RPBE. In rev-vdW-DF2, all of them were too strong. RPBE's error is mostly that of NH₃ and two alkanes, which it binds too weakly or not at all. In rev-vdW-DF2, 7 differences between them of over 0.2 eV (0.61 on average) were 25% off, and 100% had the right sign. So rev-vdW-DF2 missed our pass mark (0.2 eV and 25%, with differences under 50% off and 85% right in sign). Trends between faces are barely tested. No measured case had a halogen, a precursor or a large ligand, or was on Mo or a compound.", "A random 75 early fragments were searched again, about three times as hard and from another seed. In rev-vdW-DF2 that found a state over 0.1 eV lower (3% of a mean formation energy) in 6 of them, by at most 0.8 eV. The larger ones among them had had about 50 to 65 starts on PET-MAD, where later ones have 112."], "formation_energy_eV": {"reaction": "CH4(g) → CH2* + H2(g)", "rev-vdW-DF2": 0.24, "r²SCAN+rVV10": 0.19, "optB88-vdW": 0.3, "RPBE": 0.71, "range": "0.52 eV, 144% of their mean size (0.11 eV without RPBE)", "signs": "agree"}, "in_rev-vdW-DF2": {"bonded": "C to 3 Mo; H to 1 Mo", "bonds_to_the_slab_Å": {"C1–Mo(s)": [2.17, 2.17, 2.41], "H2–Mo(s)": [2.02]}, "own_bonds_Å": {"C1–H2": 1.16, "C1–H3": 1.11}, "bader_charge_e": -0.79, "bader_charges_e": {"C1": -0.86, "H2": -0.01, "H3": 0.08}, "work_function_eV": {"clean": 4.84, "with_it": 4.63}, "d_band_centre_of_the_bonded_atoms_when_clean_eV": -0.21, "largest_move_of_a_slab_atom_Å": 0.06, "wavenumbers_cm-1": "97 235 353 450 529 634 1382 2415 2936", "poses_and_their_eV_above_it_on_the_structures_mesh": [["C to 4 Mo", 0.0], ["C to 3 Mo; H to 1 Mo", 0.0], ["C to 3 Mo; H to 1 Mo", 0.02]], "structure_Å": "C1 0.00 0.00 1.46; H2 -0.16 -1.05 1.91; H3 0.17 0.58 2.39; Mo(s) -0.72 -1.45 0.01; Mo(s) -1.61 1.13 0.06; Mo(s) 1.15 1.15 0.03"}, "run_times": ["a search for a fragment's poses with the learned potential PET-MAD (67 atoms): 75 s on 16 vCPUs (AMD EPYC).", "relaxations with a learned potential, and not DFT (67 atoms): 12 s on one shared H100.", "rev-vdW-DF2 relaxation of a slab, 4 runs (64 to 67 atoms): 29 to 89 s each on 16 vCPUs (AMD EPYC).", "rev-vdW-DF2 single point on a slab, with a search for lower electronic states, 4 runs (64 to 67 atoms): 19 to 242 s each on 16 vCPUs (AMD EPYC).", "r²SCAN+rVV10 single point on a slab, with a search for lower electronic states, 2 runs (64 to 67 atoms): 105 to 123 s each on 16 vCPUs (AMD EPYC).", "optB88-vdW single point on a slab, with a search for lower electronic states, 2 runs (64 to 67 atoms): 37 to 43 s each on 16 vCPUs (AMD EPYC).", "RPBE single point on a slab, with a search for lower electronic states, 2 runs (64 to 67 atoms): 29 to 32 s each on 16 vCPUs (AMD EPYC).", "rev-vdW-DF2 force constants of an adsorbate by finite differences in the DFT code (67 atoms): 209 s on 16 vCPUs (AMD EPYC)."]}